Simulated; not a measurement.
{"material": "amorphous Ta₂₆Si₁₁Nb₁₀Te₅₃ oxide", "family": "optical oxide films and glasses", "design": {"base": "Te", "second": "Si", "second_percent": 11, "third": "Nb", "third_percent": 10, "fourth": "Ta", "fourth_percent": 26}, "nominal_atomic_percent": {"Nb": 3.14, "O": 68.55, "Si": 3.46, "Ta": 8.18, "Te": 16.67}, "method": "The learned potential PET-MAD-S 1.6 cooled 6 melts of about 100 atoms (starting temperature 3000 to 4200 K) at 66 to 92 K/ps, with its pressure corrected to DFT's, to 45% of their starting temperature, and then to 300 K in a few ps. r²SCAN+rVV10 then relaxed each glass's atoms and volume at 0 K. Springs kept the hot anions from pairing. So fast a quench leaves more disorder than a real glass has, and the composition may really crystallise or unmix. VASP then calculated the cells in r²SCAN+rVV10 at one k-point, without spin. A cell counts as relaxed if no force is over 0.15 eV/Å. A learned potential proposes how the ions follow a strain or a field, and directions in which it slides are pinned. That can leave one cell's modulus a fifth too high. The moduli are Voigt's averages, an upper bound. Neighbours are counted within 1.32 times the cation's usual distance to its three nearest anions, and their means are over the cations. The mean bond length averages each kind of bond's median. The formation energy is from the elements' crystals and molecules, whose runs had their own cutoff and k-meshes, with no correction. The electrons' responses are plain r²SCAN's. The spectrum is of independent electrons on a finer mesh, with the empty bands raised by HSE06's shift. Tauc's line is fitted where α is 30,000 to 200,000 per cm, and no gap is given where it ends well below the cells' lowest transitions. The index is at 633 nm, from ε∞ in a finite field, with that spectrum's dispersion.", "check_against_measurements": {"summary": "Against measurements on dense films and bulk glasses of oxides and oxynitrides, this method's mean error, and its root-mean-square error in a change, were: density 1% low and 5% (45 cases); Young's modulus 18% low and 21% (29 cases); index 1% high and 3% (34 cases); dielectric constant κ 3% low and 37% (76 cases); Tauc gap 13% low and 23% (31 cases, and 1 with no value). Over amorphous materials of all sorts, they were 1% high and 2% for 50 bond lengths, and 1% high and 13% for 53 coordination numbers. No formation energy or thermal conductivity was compared.", "properties": {"density": {"bar": "met", "least_change_taken_as_resolved": "12%"}, "Young's modulus": {"bar": "missed, with an error in a change of 21% (23% among films), against a bar of 11% and 64% for predicting no change", "least_change_taken_as_resolved": "26%"}, "refractive index": {"bar": "missed, with an error in a change of 4.1% among films, against a bar of 3.5% and 19% for predicting no change", "least_change_taken_as_resolved": "7%"}, "dielectric constant κ": {"bar": "missed, with an error in a change of 37% (45% among films), against a bar of 15% and 90% for predicting no change", "least_change_taken_as_resolved": "57%"}, "Tauc gap": {"bar": "missed, with an error in a change of 23%, against a bar of 9% and 39% for predicting no change", "least_change_taken_as_resolved": "26%"}, "mean bond length": {"bar": "missed, with an error in a change of 2.7% among films, against a bar of 2% and 22% for predicting no change", "least_change_taken_as_resolved": "4%"}, "mean coordination number": {"bar": "missed, with an error in a change of 13% (15% among films), against a bar of 10% and 69% for predicting no change", "least_change_taken_as_resolved": "17%"}}}, "density_g_per_cm3": {"mean": 5.666, "standard_error": 0.054, "cells": 6}, "youngs_modulus_gpa": {"mean": 66.873, "standard_error": 3.455, "cells": 6}, "refractive_index": {"mean": 2.097, "standard_error": 0.022, "cells": 4}, "static_dielectric_constant": {"mean": 19.386, "standard_error": 1.486, "cells": 4}, "tauc_gap_ev": {"mean": 3.803, "standard_error": 0.034, "cells": 4}, "mean_coordination": {"mean": 4.561, "standard_error": 0.045, "cells": 6}, "mean_bond_length_angstrom": {"mean": 1.925, "standard_error": 0.005, "cells": 6}, "formation_energy_ev_per_atom": {"mean": -2.031, "standard_error": 0.015, "cells": 6}, "reuss_lower_bound_on_youngs_modulus_gpa": 61.723, "neighbours": {"Nb": {"O": {"number": 5.684, "median_distance_angstrom": 1.973}}, "O": {"Nb": {"number": 0.262, "median_distance_angstrom": 1.973}, "Si": {"number": 0.204, "median_distance_angstrom": 1.628}, "Ta": {"number": 0.704, "median_distance_angstrom": 1.977}, "Te": {"number": 0.922, "median_distance_angstrom": 1.938}}, "Si": {"O": {"number": 4.0, "median_distance_angstrom": 1.628}}, "Ta": {"O": {"number": 5.918, "median_distance_angstrom": 1.977}}, "Te": {"O": {"number": 3.8, "median_distance_angstrom": 1.938}}}, "spectrum": {"note": "Near and below the gap it includes the defect states that so fast a quench leaves.", "photon_energy_ev": [2.8, 3.3, 3.8, 4.3, 4.8, 5.3, 5.8, 6.3, 6.8], "epsilon_2": [0.0, 0.0, 0.028, 0.434, 1.302, 2.881, 4.332, 5.352, 5.575]}, "notes_on_the_results": {"remarks": ["HSE06's highest filled and lowest empty levels at Γ, which may be a defect's, lie 3.68, 3.80, 4.08, 4.02 eV apart in the cells. It puts the six levels on each side of the gap 0.94 eV further apart, on average, than r²SCAN does.", "Tauc's line is fitted to the cells' mean r²SCAN spectrum of independent electrons, raised by that much, where α is 30,000 to 200,000 cm⁻¹. α first reaches 10,000 cm⁻¹ at 3.95 eV and 100,000 cm⁻¹ at 4.75 eV.", "The cells' own indices are 2.152, 2.102, 2.045, 2.089, and those cells' mean density is 5.688 g/cm³."]}, "run_times": ["melt and quench on the learned potential PET-MAD-S 1.6 (with VASP's single points, to correct its pressure), 6 runs (98 to 102 atoms): 7,833 to 10,897 s each on 4 vCPUs (AMD EPYC).", "r²SCAN+rVV10 relaxation in VASP, 6 runs (98 to 102 atoms): 299 to 1,505 s each on 16 vCPUs (AMD EPYC, Intel Xeon).", "r²SCAN response to a field in VASP, 4 runs (98 to 102 atoms): 2,024 to 2,932 s each on 16 vCPUs (AMD EPYC).", "r²SCAN+rVV10 force constants in VASP, 4 runs (98 to 102 atoms): 632 to 853 s each on 16 vCPUs (AMD EPYC).", "r²SCAN+rVV10 elastic constants in VASP, 6 runs (98 to 102 atoms): 853 to 1,221 s each on 16 vCPUs (AMD EPYC, Intel Xeon).", "HSE06 levels in VASP, 4 runs (98 to 102 atoms): 233 to 356 s each on 16 vCPUs (AMD EPYC).", "r²SCAN optical spectrum in VASP, 4 runs (98 to 102 atoms): 849 to 983 s each on 16 vCPUs (AMD EPYC)."]}